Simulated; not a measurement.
{"formula": "Ba2Mg5In5", "space_group": "Pmmm", "property": "electric field gradients and quadrupole couplings", "method": {"name": "r²SCAN", "program": "dft", "known_error": "In our tests on 74 crystals, 83 quadrupole couplings of various elements lay typically 10% from the measured ones, and within 25% four times in five, though small ones can be far off."}, "notes": ["The gradients are for atoms at rest. Vzz is the tensor's principal value of largest size. A coupling is the size of eQVzz/h, for the isotope's tabulated quadrupole moment Q (Stone, IAEA, INDC(NDS)-0833, 2021). A site's number counts its element's sites in the structure's order.", "Spin–orbit coupling is left out, which can move the gradients at and beside In. In our tests it moved some heavy elements' by next to nothing, and Bi's in Bi₂Se₃ by over half."], "caution": "Some of these results are doubtful; see the notes after them.", "structure": {"cell": {"a": 4.781, "b": 6.379, "c": 11.262}, "sites": [["Ba", "1a", 0, 0, 0], ["Ba", "1g", 0, 0.5, 0.5], ["Mg", "1d", 0.5, 0, 0.5], ["Mg", "4v", 0.5, 0.2483, 0.2488], ["In", "1f", 0.5, 0.5, 0], ["In", "2q", 0, 0, 0.331], ["In", "2r", 0, 0.5, 0.1764]], "relaxed_in": "r²SCAN", "starting_structure": "a calculated one from the Alexandria database"}, "values": {"sites": {"Ba1": {"Vzz_1e21_V_per_m2": 2.97, "asymmetry": 0.89, "isotope": "137Ba", "quadrupole_coupling_size_MHz": 16.9, "highest_NQR_line_MHz": 9.52}, "Ba2": {"Vzz_1e21_V_per_m2": 3.4, "asymmetry": 0.22, "isotope": "137Ba", "quadrupole_coupling_size_MHz": 19.4, "highest_NQR_line_MHz": 9.78}, "Mg1": {"Vzz_1e21_V_per_m2": 0.31, "asymmetry": 0.41, "isotope": "25Mg", "quadrupole_coupling_size_MHz": 1.52, "highest_NQR_line_MHz": 0.441}, "Mg2": {"Vzz_1e21_V_per_m2": 0.4, "asymmetry": 0.0, "isotope": "25Mg", "quadrupole_coupling_size_MHz": 1.91, "highest_NQR_line_MHz": 0.572}, "In1": {"Vzz_1e21_V_per_m2": -5.83, "asymmetry": 0.05, "Vzz_axis": "along b", "isotope": "115In", "quadrupole_coupling_size_MHz": 109, "highest_NQR_line_MHz": 18.1}, "In2": {"Vzz_1e21_V_per_m2": -10.9, "asymmetry": 0.13, "Vzz_axis": "along a", "isotope": "115In", "quadrupole_coupling_size_MHz": 203, "highest_NQR_line_MHz": 33.7}, "In3": {"Vzz_1e21_V_per_m2": -8.42, "asymmetry": 0.27, "Vzz_axis": "along a", "isotope": "115In", "quadrupole_coupling_size_MHz": 157, "highest_NQR_line_MHz": 26.1}}}, "ground_state": {"method": "r²SCAN", "program": "dft", "energy_above_hull_meV_per_atom": 91, "magnetic_order": "none"}, "notes_on_the_results": {"notes": ["By Löwdin's projections, In1's p orbital along the axis of Vzz holds 1.01 electrons, and the two across it 0.75 each on average; In2's p orbital along the axis of Vzz holds 1.19 electrons, and the two across it 0.85 each on average; In3's p orbital along the axis of Vzz holds 0.97 electrons, and the two across it 0.77 each on average. These counts move charge from anions to cations, so they compare only between sites with like neighbours, and to about 0.03 electron. In our tests such counts followed large changes of a gradient, but not always those of about 10%.", "At Ba1, Ba2, Mg1 and Mg2, a coarser mesh of k-points may change the gradient by up to a quarter, or by 0.04 × 10²¹ V/m² where it is small.", "Where the asymmetry is near 1, Vzz's sign and axis say little."]}, "run_times": {"this_property": ["r²SCAN single point with electric field gradients, 2 runs (12 atoms): 9 s (288 k-points) and 15 s (504 k-points) on 16 vCPUs (AMD EPYC).", "r²SCAN single point (12 atoms, 288 k-points): 22 s on 16 vCPUs (Intel Xeon).", "Together these used 12 vCPU-minutes."]}}